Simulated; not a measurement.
{"formula": "Ba3Ca2Sb4", "space_group": "C2/m", "property": "relaxed structure and formation energy", "method": {"name": "r²SCAN+rVV10", "program": "dft"}, "notes": ["A learned potential took the relaxation's first steps, and DFT finished it. No distortion of lower symmetry was looked for, except any that an order of spins or orbitals brings, so the crystal may be unstable against one.", "The values with spin–orbit coupling rest on a further run, with no atom moved. All the others leave it out.", "The hull is built from a list of measured and predicted phases of these elements, in the same method. Most of those were relaxed by a learned potential and then loosely by DFT, which in a few left the potential's cell as it was.", "A label such as Ba1 counts that element's sites, in the structure's order.", "The formation energy is relative to bcc Ba, fcc Ca and rhombohedral Sb.", "Our list of phases has no other structure of this formula, so none was compared."], "caution": "Some of these results are doubtful; see the notes after them.", "values": {"formation_energy_eV_per_atom": -1.215, "energy_above_hull_meV_per_atom": 69, "cohesive_energy_eV_per_atom": 3.69, "band_gap_eV": 0.0, "states_at_fermi_level_per_eV_per_atom": 0.06, "unenhanced_sommerfeld_coefficient_mJ_per_K2_per_mol_of_atoms": 0.14, "density_g_per_cm3": 4.72, "volume_Å3_per_atom": 38.29, "magnetic_order": "none", "formation_energy_with_spin_orbit_eV_per_atom": -1.217, "band_gap_with_spin_orbit_eV": 0.0, "states_at_fermi_level_with_spin_orbit_per_eV_per_atom": 0.08, "dimensions_of_bonding": 3, "is_polar": false, "nearest_neighbours_Å": {"Sb–Sb": 2.85, "Ca–Sb": 3.04, "Ba–Sb": 3.43}, "neighbours": {"Ba1": "6 Sb (4 at 3.56 and 2 at 3.67 Å), 4 Ca at 4.04 Å and 2 Ba at 4.26 Å", "Ba2": "7 Sb at 3.43 to 3.91 Å, 3 Ca (1 at 3.93 and 2 at 4.13 Å) and 1 Ba at 4.26 Å [1 more Sb at 4.67 Å]", "Ca": "4 Sb (2 at 3.04, 1 at 3.08 and 1 at 3.21 Å), 2 Ca at 3.92 Å and 5 Ba (1 at 3.93, 2 at 4.04 and 2 at 4.13 Å)", "Sb1": "3 Ca (2 at 3.04 and 1 at 3.08 Å) and 4 Ba (1 at 3.43, 1 at 3.67 and 2 at 3.74 Å)", "Sb2": "1 Sb at 2.85 Å, 1 Ca at 3.21 Å and 6 Ba (2 at 3.56, 2 at 3.72 and 2 at 3.91 Å)"}, "lowest_mixture_of_other_formulas": [{"formula": "Ba2Ca3Sb4", "space_group": "P2_1/c", "share_of_atoms": 0.667, "formation_energy_eV_per_atom": -1.267, "structure_is_by_analogy": true}, {"formula": "Ba5Sb4", "space_group": "Cmce", "share_of_atoms": 0.333, "formation_energy_eV_per_atom": -1.316, "structure_is_from": "the Materials Project"}], "energy_above_that_mixture_meV_per_atom": 69}, "structure": {"cell": {"a": 18.138, "b": 5.242, "c": 7.673, "beta": 109.14}, "sites": [["Ba", "2a", 0, 0, 0], ["Ba", "4i", 0.1378, 0, 0.5683], ["Ca", "4i", 0.3298, 0, -0.0023], ["Sb", "4i", 0.2133, 0, 0.2121], ["Sb", "4i", 0.4982, 0, 0.3127]], "relaxed_in": "r²SCAN+rVV10", "before_relaxation": {"source": "a calculated one from the Alexandria database", "space_group": "C2/m", "cell": {"a": 18.337, "b": 5.245, "c": 7.832, "beta": 109.14}, "sites": [["Ba", "2a", 0, 0, 0], ["Ba", "4i", 0.1384, 0, 0.566], ["Ca", "4i", 0.3293, 0, 0.0014], ["Sb", "4i", 0.213, 0, 0.213], ["Sb", "4i", 0.498, 0, 0.3127]]}}, "notes_on_the_results": {"notes": ["The states at the Fermi level are averaged over about 0.1 eV. Its bands overlap so little that this average may be what gives it most of them, so they and the Sommerfeld coefficient are only rough.", "No moments survive from a start with parallel spins.", "It has no gap, as the valence and conduction bands overlap, by at least 0.09 eV.", "With spin–orbit coupling it has no gap, as the valence and conduction bands overlap by at least 0.05 eV. Without it there is none, as they overlap by at least 0.09 eV. The two overlaps come from different k-points, so a change in them needn't all be the coupling's.", "Its bands, in r²SCAN+rVV10, touch or overlap only slightly, and that functional can close a real gap."], "on_the_method": {"known_error": "On compounds with a large volume per atom in our tests, it missed measured formation enthalpies by 0.06 eV per atom and volumes by 1.7% on average. Its competing phases and elements may have used any of our builds. Put on one zero, their energies agreed within 0.13 meV per atom in nine of ten, but about one magnetic run in fifty ended in another state."}}, "run_times": {"relaxation_and_ground_state": ["The learned potential PET-MAD, first guess at the structure, which DFT may not use (9 atoms): 15 s on 4 vCPUs (AMD EPYC).", "r²SCAN+rVV10 single point, 3 runs (9 atoms): from 8 s (36 k-points, light settings) to 17 s (24 k-points, spin-polarised) on 4 vCPUs (AMD EPYC), summing to 39 s.", "r²SCAN+rVV10 relaxation, 2 runs (9 atoms, 135 k-points): 7 s (2 steps) and 20 s (8 steps) on 16 vCPUs (AMD EPYC).", "r²SCAN+rVV10 single point with band energies, 2 runs (9 atoms, 64 k-points): 9 s (bands at 32 k-points) and 18 s (bands at 132 k-points) on 16 vCPUs.", "r²SCAN+rVV10 single point with band energies (9 atoms, 64 k-points, bands at 22 k-points): 30 s on 4 vCPUs (Intel Xeon).", "r²SCAN+rVV10 single point with density of states (9 atoms, 72 k-points, 576-point k-mesh for the density of states): 17 s on 16 vCPUs (AMD EPYC).", "r²SCAN+rVV10+SOC single point with density of states (9 atoms, 72 k-points, 576-point k-mesh for the density of states): 2.9 min on 16 vCPUs (AMD EPYC).", "r²SCAN+rVV10+SOC single point with band energies (9 atoms, 72 k-points, bands at 12 k-points): 17 s on 16 vCPUs (AMD EPYC).", "Together these used 75 vCPU-minutes."]}}